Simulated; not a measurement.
{"formula": "WMoSe2S2", "space_group": "P-6m2", "property": "point defect", "of": {"defect": "S vacancy"}, "method": {"name": "HSE06 supercell at one k-point, with the atoms held where r²SCAN+rVV10 left them after a search in PBEsol, and corrected for its size", "program": "VASP 6.6.1, with our DFT code for the band gap and the permittivities, and pydefect 0.10.1 for the correction", "known_error": "Seven anion vacancies' levels were 0.5 eV from measured ones on average."}, "notes": ["Charges from +2 to −2 were calculated, in a supercell of 54 atoms whose images lie 9.7 Å apart. There, at one mean-value k-point, away from Γ, VASP relaxed nine defect structures with PBEsol, and then, with r²SCAN+rVV10, the best at each charge that the defect held. A relaxation stops, often at its first step in the second functional, once it is predicted to gain under 4 meV more in the first or 8 meV in the second, and that gain is counted. One that runs out of steps may have up to 50 meV left. The size correction (after Kumagai and Oba) uses a static permittivity of 6.1 to 14.9 by axis."], "caution": "Some of these results are doubtful; see the notes after them.", "values": {"host_band_gap_eV": 1.25, "stable_charges": [0, -1], "further_charges_may_be_stable": true, "transition_levels": [{"charges": "0/-1", "above_valence_band_eV": 1.04, "below_conduction_band_eV": 0.22}]}, "structure": {"cell": {"a": 3.232, "c": 12.814}, "sites": [["W", "1a", 0, 0, 0], ["Mo", "1d", "1/3", "2/3", 0.5], ["Se", "2g", 0, 0, 0.3687], ["S", "2h", "1/3", "2/3", 0.1204]], "relaxed_in": "r²SCAN+rVV10", "starting_structure": "a calculated one from the Alexandria database"}, "ground_state": {"method": "r²SCAN+rVV10", "program": "our DFT code", "energy_above_hull_meV_per_atom": 13, "magnetic_order": "none"}, "notes_on_the_results": {"notes": ["VASP then ran HSE06 on three of the defect's structures and on the perfect cell, with the atoms held. Those are the states that were stable in r²SCAN or might become so, and the hybrid hasn't tested any other charge. The valence-band top is the perfect cell's highest level, moved by r²SCAN's step from its k-point to the true top, and the gap of 1.3 eV is HSE06's by our DFT code. These values leave out spin–orbit coupling, which narrows the ground state's gap by 0.04 eV.", "As the Fermi level rises through the gap, the defect's charge goes from 0 to −1. (0/−1) lies 1.04 eV above the valence-band top and 0.22 eV below the conduction-band bottom. No positive state was found to be stable in the gap.", "Counting from the valence-band top, the study from r²SCAN+rVV10's energies, in the same gap, has (0/−1) at 1.01 eV.", "At a charge of 0, its 3 nearest W (at first 2.42 Å away) move about 0.05 Å inwards. At a charge of −1, with one unpaired electron and 77% of the atoms' spin on two W, its 3 nearest W (at first 2.42 Å away) move by under 0.05 Å on average.", "The study in r²SCAN has these doubts, which the hybrid hasn't tested. With the Fermi level at the valence-band top, Se on S's site and a distant vacancy of Se together cost 0.6 eV less, so there this vacancy may turn into such a pair.", "The remaining notes are on the crystal's structure and ground state.", "At its size, the gap in r²SCAN+rVV10 is typically 20 to 40% too narrow, by our tests, and can be under half the real one."]}, "run_times": {"this_property": ["Our DFT code, r²SCAN single point, 2 runs (6 atoms): 3 s (98 k-points) and 6 s (432 k-points) on 4 vCPUs (AMD EPYC).", "Our DFT code, r²SCAN single point with band energies, 3 runs (6 atoms): from 6 s (300 k-points, bands at 12 k-points) to 20 s (300 k-points, bands at 124 k-points) on 4 vCPUs, summing to 35 s.", "Our DFT code, HSE06 single point with band energies (6 atoms, 243 k-points, bands at 2 k-points): 54 s on 16 vCPUs (Intel Xeon).", "Our DFT code, HSE06 single point (6 atoms, 243 k-points): 59 s on 16 vCPUs (AMD EPYC).", "Our DFT code, r²SCAN DFPT Γ-point phonons, permittivity and Born charges with their ground state (6 atoms, 300 k-points, further k-points of its own for the field's response): 19 s on 16 vCPUs (AMD EPYC).", "pydefect, finite-size charge corrections, 11 runs: 2 to 4 s each on 4 vCPUs (AMD EPYC), summing to 32 s.", "Its runs, timed or not, include those on the perfect crystal, and the semilocal search for the defect's structures."]}}